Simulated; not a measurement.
{"series": "elimination from an adsorbed fragment, as the face changes (reaction: SiH₃* + H* → SiH₂* + H₂(g); crystal: Si; cover of the other sites: H)", "what_changes": "the face", "about": "These values are gathered from the members' own records, and the series may have further members that aren't given here. A pair of members is compared in the methods that have both. The methods disagree on it if two put it in opposite orders, each by more than any stated margin, and it's otherwise too close to tell if one is within that margin. Signs are counted likewise. A percentage is null where the mean size is within the margin. Agreement between methods doesn't show that they're right.", "quantities": [{"quantity": "the barrier from the lowest earlier minimum on the surface to the saddle, in eV", "methods_and_checks": [{"for": ["(001)-2×1 with rebonded SB steps, at two neighbouring rebonded atoms at a step's foot (Si–SiH₃ and Si–H)", "(110), at two bonded surface atoms (Si–SiH₃ and Si–H)"], "about": "Plane-wave PAW DFT on slabs in the DFT code, with no zero-point terms. A learned potential proposed the structures, r²SCAN+rVV10 converged them, and any other method is a single point on those. This sort of step hasn't been checked against measurements. Where 17 of our saddles' energies from the gas were set against experiments, mostly for small molecules on silicon and metals, r²SCAN+rVV10 was off by 0.38 eV on average (70% of their mean size), and too low in 16. On the same structures the error was 0.30 eV (55%) in rev-vdW-DF2, 0.28 eV (51%) in RPBE. RPBE has no dispersion term, so can put a state that dispersion binds, as it does a large adsorbed molecule, far too high. The methods' agreement is therefore also counted without it. A value “on a cluster” is a hybrid's on the slab, corrected to the named method on a cluster that is cut from it, and so isn't independent of that hybrid's."}, {"for": ["(001)-2×1 with unrebonded SB steps, at two neighbouring atoms of a step's edge (Si–SiH₃ and Si–H)", "(001)-2×1, at the two atoms of one dimer (Si–SiH₃ and Si–H)"], "about": "Plane-wave PAW DFT on slabs in the DFT code, with no zero-point terms. A learned potential proposed the structures, r²SCAN+rVV10 converged them, and any other method is a single point on those. This sort of step hasn't been checked against measurements. Where 17 of our saddles' energies from the gas were set against experiments, mostly for small molecules on silicon and metals, r²SCAN+rVV10 was off by 0.38 eV on average (70% of their mean size), and too low in 16. On the same structures the error was 0.30 eV (55%) in rev-vdW-DF2, 0.28 eV (51%) in RPBE. RPBE has no dispersion term, so can put a state that dispersion binds, as it does a large adsorbed molecule, far too high. The methods' agreement is therefore also counted without it."}], "members": [{"member": "(001)-2×1 with rebonded SB steps, at two neighbouring rebonded atoms at a step's foot (Si–SiH₃ and Si–H)", "r²SCAN+rVV10": 3.01, "CCSD(T) on a cluster": 3.39, "HSE06-D3(BJ)": 3.03, "rev-vdW-DF2": 2.87, "RPBE": 2.92, "ωB97M-V on a cluster": 3.36}, {"member": "(001)-2×1 with unrebonded SB steps, at two neighbouring atoms of a step's edge (Si–SiH₃ and Si–H)", "note": "Its own record lists a doubt.", "r²SCAN+rVV10": 2.59, "HSE06-D3(BJ)": 2.67, "rev-vdW-DF2": 2.38, "RPBE": 2.49}, {"member": "(001)-2×1, at the two atoms of one dimer (Si–SiH₃ and Si–H)", "note": "Its own record lists a doubt.", "r²SCAN+rVV10": 2.74, "HSE06-D3(BJ)": 2.75, "rev-vdW-DF2": 2.6, "RPBE": 2.62, "ωB97M-V": 3.19}, {"member": "(110), at two bonded surface atoms (Si–SiH₃ and Si–H)", "note": "Its own record lists a doubt.", "r²SCAN+rVV10": 2.65, "HSE06-D3(BJ)": 2.63, "rev-vdW-DF2": 2.39, "RPBE": 2.47, "ωB97M-V on a cluster": 3.04}], "agreement": {"margin": 0.03, "all methods but CCSD(T) on a cluster and RPBE and ωB97M-V on a cluster": {"on_each_member's_sign": {"agree": 4, "disagree": 0}, "on_each_pair's_order": {"agree": 5, "disagree": 1}}, "all methods": {"on_each_member's_sign": {"agree": 4, "disagree": 0}, "on_each_pair's_order": {"agree": 5, "disagree": 1}}, "HSE06-D3(BJ) against r²SCAN+rVV10": {"on_each_member's_sign": {"agree": 4, "disagree": 0}, "on_each_pair's_order": {"agree": 5, "disagree": 1}, "mean_difference": 0.0225, "mean_absolute_difference_as_percent_of_the_mean_size": 1.2, "mean_absolute_difference_in_changes_between_members_as_percent_of_their_mean_size": 23.0}, "rev-vdW-DF2 against r²SCAN+rVV10": {"on_each_member's_sign": {"agree": 4, "disagree": 0}, "on_each_pair's_order": {"agree": 5, "disagree": 0, "too_close_to_tell": 1}, "mean_difference": -0.187, "mean_absolute_difference_as_percent_of_the_mean_size": 6.8, "mean_absolute_difference_in_changes_between_members_as_percent_of_their_mean_size": 31.9}, "RPBE against r²SCAN+rVV10": {"on_each_member's_sign": {"agree": 4, "disagree": 0}, "on_each_pair's_order": {"agree": 5, "disagree": 0, "too_close_to_tell": 1}, "mean_difference": -0.122, "mean_absolute_difference_as_percent_of_the_mean_size": 4.5, "mean_absolute_difference_in_changes_between_members_as_percent_of_their_mean_size": 21.5}, "ωB97M-V on a cluster against r²SCAN+rVV10": {"on_each_member's_sign": {"agree": 2, "disagree": 0}, "on_each_pair's_order": {"agree": 1, "disagree": 0}, "mean_difference": 0.37, "mean_absolute_difference_as_percent_of_the_mean_size": 13.1, "mean_absolute_difference_in_changes_between_members_as_percent_of_their_mean_size": 11.1}}}, {"quantity": "the largest rise on the whole way from the reactants to the products, any desorption included, in eV", "methods_and_checks": [{"for": ["(001)-2×1 with rebonded SB steps, at two neighbouring rebonded atoms at a step's foot (Si–SiH₃ and Si–H)", "(110), at two bonded surface atoms (Si–SiH₃ and Si–H)"], "about": "Plane-wave PAW DFT on slabs in the DFT code, with no zero-point terms. A learned potential proposed the structures, r²SCAN+rVV10 converged them, and any other method is a single point on those. This sort of step hasn't been checked against measurements. Where 17 of our saddles' energies from the gas were set against experiments, mostly for small molecules on silicon and metals, r²SCAN+rVV10 was off by 0.38 eV on average (70% of their mean size), and too low in 16. On the same structures the error was 0.30 eV (55%) in rev-vdW-DF2, 0.28 eV (51%) in RPBE. RPBE has no dispersion term, so can put a state that dispersion binds, as it does a large adsorbed molecule, far too high. The methods' agreement is therefore also counted without it. A value “on a cluster” is a hybrid's on the slab, corrected to the named method on a cluster that is cut from it, and so isn't independent of that hybrid's."}, {"for": ["(001)-2×1 with unrebonded SB steps, at two neighbouring atoms of a step's edge (Si–SiH₃ and Si–H)", "(001)-2×1, at the two atoms of one dimer (Si–SiH₃ and Si–H)"], "about": "Plane-wave PAW DFT on slabs in the DFT code, with no zero-point terms. A learned potential proposed the structures, r²SCAN+rVV10 converged them, and any other method is a single point on those. This sort of step hasn't been checked against measurements. Where 17 of our saddles' energies from the gas were set against experiments, mostly for small molecules on silicon and metals, r²SCAN+rVV10 was off by 0.38 eV on average (70% of their mean size), and too low in 16. On the same structures the error was 0.30 eV (55%) in rev-vdW-DF2, 0.28 eV (51%) in RPBE. RPBE has no dispersion term, so can put a state that dispersion binds, as it does a large adsorbed molecule, far too high. The methods' agreement is therefore also counted without it."}], "members": [{"member": "(001)-2×1 with rebonded SB steps, at two neighbouring rebonded atoms at a step's foot (Si–SiH₃ and Si–H)", "r²SCAN+rVV10": 3.01, "CCSD(T) on a cluster": 3.39, "HSE06-D3(BJ)": 3.03, "rev-vdW-DF2": 2.87, "RPBE": 2.92, "ωB97M-V on a cluster": 3.36}, {"member": "(001)-2×1 with unrebonded SB steps, at two neighbouring atoms of a step's edge (Si–SiH₃ and Si–H)", "note": "Its own record lists a doubt.", "r²SCAN+rVV10": 2.59, "HSE06-D3(BJ)": 2.67, "rev-vdW-DF2": 2.38, "RPBE": 2.49}, {"member": "(001)-2×1, at the two atoms of one dimer (Si–SiH₃ and Si–H)", "note": "Its own record lists a doubt.", "r²SCAN+rVV10": 2.74, "HSE06-D3(BJ)": 2.75, "rev-vdW-DF2": 2.64, "RPBE": 2.62, "ωB97M-V": 3.19}, {"member": "(110), at two bonded surface atoms (Si–SiH₃ and Si–H)", "note": "Its own record lists a doubt.", "r²SCAN+rVV10": 2.65, "HSE06-D3(BJ)": 2.63, "rev-vdW-DF2": 2.39, "RPBE": 2.47, "ωB97M-V on a cluster": 3.04}], "agreement": {"margin": 0.03, "all methods but CCSD(T) on a cluster and RPBE and ωB97M-V on a cluster": {"on_each_member's_sign": {"agree": 4, "disagree": 0}, "on_each_pair's_order": {"agree": 5, "disagree": 1}}, "all methods": {"on_each_member's_sign": {"agree": 4, "disagree": 0}, "on_each_pair's_order": {"agree": 5, "disagree": 1}}, "HSE06-D3(BJ) against r²SCAN+rVV10": {"on_each_member's_sign": {"agree": 4, "disagree": 0}, "on_each_pair's_order": {"agree": 5, "disagree": 1}, "mean_difference": 0.0225, "mean_absolute_difference_as_percent_of_the_mean_size": 1.2, "mean_absolute_difference_in_changes_between_members_as_percent_of_their_mean_size": 23.0}, "rev-vdW-DF2 against r²SCAN+rVV10": {"on_each_member's_sign": {"agree": 4, "disagree": 0}, "on_each_pair's_order": {"agree": 5, "disagree": 0, "too_close_to_tell": 1}, "mean_difference": -0.177, "mean_absolute_difference_as_percent_of_the_mean_size": 6.5, "mean_absolute_difference_in_changes_between_members_as_percent_of_their_mean_size": 40.7}, "RPBE against r²SCAN+rVV10": {"on_each_member's_sign": {"agree": 4, "disagree": 0}, "on_each_pair's_order": {"agree": 5, "disagree": 0, "too_close_to_tell": 1}, "mean_difference": -0.122, "mean_absolute_difference_as_percent_of_the_mean_size": 4.5, "mean_absolute_difference_in_changes_between_members_as_percent_of_their_mean_size": 21.5}, "ωB97M-V on a cluster against r²SCAN+rVV10": {"on_each_member's_sign": {"agree": 2, "disagree": 0}, "on_each_pair's_order": {"agree": 1, "disagree": 0}, "mean_difference": 0.37, "mean_absolute_difference_as_percent_of_the_mean_size": 13.1, "mean_absolute_difference_in_changes_between_members_as_percent_of_their_mean_size": 11.1}}}, {"quantity": "the reaction energy, in eV", "methods_and_checks": [{"for": ["(001)-2×1 with rebonded SB steps, at two neighbouring rebonded atoms at a step's foot (Si–SiH₃ and Si–H)", "(110), at two bonded surface atoms (Si–SiH₃ and Si–H)"], "about": "Plane-wave PAW DFT on slabs in the DFT code, with no zero-point terms. A learned potential proposed the structures, r²SCAN+rVV10 converged them, and any other method is a single point on those. This sort of step hasn't been checked against measurements. Where 17 of our saddles' energies from the gas were set against experiments, mostly for small molecules on silicon and metals, r²SCAN+rVV10 was off by 0.38 eV on average (70% of their mean size), and too low in 16. On the same structures the error was 0.30 eV (55%) in rev-vdW-DF2, 0.28 eV (51%) in RPBE. RPBE has no dispersion term, so can put a state that dispersion binds, as it does a large adsorbed molecule, far too high. The methods' agreement is therefore also counted without it. A value “on a cluster” is a hybrid's on the slab, corrected to the named method on a cluster that is cut from it, and so isn't independent of that hybrid's."}, {"for": ["(001)-2×1 with unrebonded SB steps, at two neighbouring atoms of a step's edge (Si–SiH₃ and Si–H)", "(001)-2×1, at the two atoms of one dimer (Si–SiH₃ and Si–H)"], "about": "Plane-wave PAW DFT on slabs in the DFT code, with no zero-point terms. A learned potential proposed the structures, r²SCAN+rVV10 converged them, and any other method is a single point on those. This sort of step hasn't been checked against measurements. Where 17 of our saddles' energies from the gas were set against experiments, mostly for small molecules on silicon and metals, r²SCAN+rVV10 was off by 0.38 eV on average (70% of their mean size), and too low in 16. On the same structures the error was 0.30 eV (55%) in rev-vdW-DF2, 0.28 eV (51%) in RPBE. RPBE has no dispersion term, so can put a state that dispersion binds, as it does a large adsorbed molecule, far too high. The methods' agreement is therefore also counted without it."}], "members": [{"member": "(001)-2×1 with rebonded SB steps, at two neighbouring rebonded atoms at a step's foot (Si–SiH₃ and Si–H)", "r²SCAN+rVV10": 1.23, "CCSD(T) on a cluster": 1.33, "HSE06-D3(BJ)": 1.26, "rev-vdW-DF2": 1.1, "RPBE": 1.02, "ωB97M-V on a cluster": 1.37}, {"member": "(001)-2×1 with unrebonded SB steps, at two neighbouring atoms of a step's edge (Si–SiH₃ and Si–H)", "note": "Its own record lists a doubt.", "r²SCAN+rVV10": 1.14, "HSE06-D3(BJ)": 1.16, "rev-vdW-DF2": 1.03, "RPBE": 0.92}, {"member": "(001)-2×1, at the two atoms of one dimer (Si–SiH₃ and Si–H)", "note": "Its own record lists a doubt.", "r²SCAN+rVV10": 1.35, "HSE06-D3(BJ)": 1.44, "rev-vdW-DF2": 1.3, "RPBE": 1.2, "ωB97M-V": 1.55}, {"member": "(110), at two bonded surface atoms (Si–SiH₃ and Si–H)", "note": "Its own record lists a doubt.", "r²SCAN+rVV10": 1.62, "HSE06-D3(BJ)": 1.71, "rev-vdW-DF2": 1.56, "RPBE": 1.38}], "agreement": {"margin": 0.03, "all methods but CCSD(T) on a cluster and RPBE and ωB97M-V on a cluster": {"on_each_member's_sign": {"agree": 4, "disagree": 0}, "on_each_pair's_order": {"agree": 6, "disagree": 0}}, "all methods": {"on_each_member's_sign": {"agree": 4, "disagree": 0}, "on_each_pair's_order": {"agree": 6, "disagree": 0}}, "HSE06-D3(BJ) against r²SCAN+rVV10": {"on_each_member's_sign": {"agree": 4, "disagree": 0}, "on_each_pair's_order": {"agree": 6, "disagree": 0}, "mean_difference": 0.0575, "mean_absolute_difference_as_percent_of_the_mean_size": 4.3, "mean_absolute_difference_in_changes_between_members_as_percent_of_their_mean_size": 17.3}, "rev-vdW-DF2 against r²SCAN+rVV10": {"on_each_member's_sign": {"agree": 4, "disagree": 0}, "on_each_pair's_order": {"agree": 6, "disagree": 0}, "mean_difference": -0.0875, "mean_absolute_difference_as_percent_of_the_mean_size": 6.6, "mean_absolute_difference_in_changes_between_members_as_percent_of_their_mean_size": 18.6}, "RPBE against r²SCAN+rVV10": {"on_each_member's_sign": {"agree": 4, "disagree": 0}, "on_each_pair's_order": {"agree": 6, "disagree": 0}, "mean_difference": -0.205, "mean_absolute_difference_as_percent_of_the_mean_size": 15.4, "mean_absolute_difference_in_changes_between_members_as_percent_of_their_mean_size": 17.9}}}]}